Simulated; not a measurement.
{"formula": "CsRb2AlBi2", "space_group": "Ibam", "property": "orbital make-up of the electronic states", "method": {"name": "r²SCAN+rVV10, with Löwdin's projections of the states", "program": "our DFT code", "known_error": "In our tests on 61 crystals, our DFT code and VASP agreed within 0.05 eV on a centre and 1 point on a share nine times in ten, but another choice of orbitals often changes a share by 10 to 60% of itself, and typically moves a centre by 0.1 eV, or by 0.3 for an early metal's d and 0.7 for a metal's p."}, "notes": ["Our DFT code projects the states on free atoms' orbitals, made orthogonal by Löwdin's method, and our own script averages over energy, so counts and shares are approximate.", "A shell's centre is the mean energy of the middle 80% of its filled states, over all its element's atoms, and its marks are the means around their 10% and 90% points. Its count includes its share of the bonds, so a formally empty shell has one too.", "Energies are from the valence-band top, and states are counted down to −17 eV. A shell may have gaps between its marks, so its centre is a mean and needn't be a level. Weight in a distant band can pull a mark far out, and the centre too.", "The shares of the highest filled and the lowest empty state are means over any states that are degenerate with them. Those within 0.3 eV can differ, since a flatter band nearby can outweigh that state.", "The empty d shell of Cs isn't projected on, so the other atoms' shares take in part of that weight.", "These states are calculated without spin–orbit coupling, which would split Bi 6p, Cs 5p and Rb 4p, and could mix or swap the make-up of the band edges.", "The remaining notes are on the crystal's structure and ground state.", "The ground state's two gaps alone don't show whether spin–orbit coupling has inverted the bands.", "Without spin–orbit coupling, the gap in r²SCAN+rVV10 of a compound of Pb, Bi or Po can be far wider than the real one, as it is in PbTe and Bi₂Te₃.", "With spin–orbit coupling a gap in r²SCAN+rVV10 is usually too narrow, unless the bands are inverted, so it needn't be nearer the real one than the gap without."], "caution": "Some of these results are doubtful; see the notes after them.", "structure": {"cell": {"a": 9.364, "b": 15.203, "c": 7.467}, "sites": [["Cs", "4a", 0, 0, 0.25], ["Rb", "8j", 0.1898, 0.325, 0], ["Al", "4b", 0.5, 0, 0.25], ["Bi", "8j", 0.1725, 0.5927, 0]], "relaxed_in": "r²SCAN+rVV10", "starting_structure": "a calculated one from the Alexandria database"}, "values": {"filled_shells": {"Cs 5p": {"electrons_per_atom": 6.0, "centre_eV": -10.19, "lower_mark_eV": -10.9, "upper_mark_eV": -9.6}, "Rb 4p": {"electrons_per_atom": 6.0, "centre_eV": -12.33, "lower_mark_eV": -12.4, "upper_mark_eV": -12.2}, "Al 3p": {"electrons_per_atom": 1.9, "centre_eV": null, "lower_mark_eV": null, "upper_mark_eV": -1.0}, "Bi 6s": {"electrons_per_atom": 1.7, "centre_eV": -10.02, "lower_mark_eV": -10.8, "upper_mark_eV": -7.5}, "Bi 6p": {"electrons_per_atom": 4.2, "centre_eV": -1.27, "lower_mark_eV": -3.7, "upper_mark_eV": -0.3}}, "shares_within_0.3_eV_of_the_valence_band_top_percent": {"Bi 6p": 90, "Al 3p": 1, "the rest": 9}, "shares_within_0.3_eV_of_the_conduction_band_bottom_percent": {"Bi 6s": 16, "Bi 6p": 16, "the rest": 68}, "shares_of_the_highest_filled_state_percent": {"Bi 6p": 93, "the rest": 7}, "shares_of_the_lowest_empty_state_percent": {"Bi 6s": 20, "Bi 6p": 2, "the rest": 78}}, "ground_state": {"method": "r²SCAN+rVV10", "program": "our DFT code", "energy_above_hull_meV_per_atom": 22, "magnetic_order": "none"}, "notes_on_the_results": {"notes": ["Part of Al 3p lies far down, among the s bands, which pull its lower mark down to −10.4 eV, and can pull its centre too, which comes out at −3.36 eV, so neither is given as a value.", "The highest energy at which Cs 5p holds most of the states is −9.45 eV, and the next band begins 4.75 eV above that. The highest energy at which Rb 4p holds most of the states is −12.20 eV, and the next band begins 0.95 eV above that.", "The rest of the states lies in shells that aren't named, such as most elements' outer s, or in no orbital, as between the atoms. At the conduction-band bottom it is so large that the named shells are a poor description. Most metals' empty p shells aren't projected on, so their neighbours' counts and shares take in part of that weight."]}, "run_times": {"this_property": ["Our DFT code, r²SCAN+rVV10 single point with density of states (12 atoms, 5×5×5 k-mesh, 9×9×9 k-mesh for the density of states): 82 s on 16 vCPUs (Intel Xeon)."]}}